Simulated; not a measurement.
{"material": "amorphous Hf₀.₇La₀.₃O₁.₅₉N₀.₁₈ on GaN", "family": "amorphous insulators on GaN and silicon carbide", "design": {"channel": "GaN", "host": "Hf", "guest": "La", "share": 0.3, "nitrogen": 0.1}, "what": "one periodic stack of amorphous Hf₀.₇La₀.₃O₁.₅₉N₀.₁₈ and GaN(0001), with two interfaces", "formula": "Ga120Hf26La11H18N127O67", "method": "Quenched from the melt with the learned potential PET-MAD, and partly relaxed in r²SCAN with the channel's inner planes held. The barriers use this stack's line-up, HSE06 edges for the channel, and dielectric-dependent PBE0 edges for the vibrating glass. The channel is two mirrored halves, whose backs are capped with hydrogen and face each other across a gap.", "check_against_measurements": {"summary": "Barriers for holes were compared with 18 photoemission values from three groups, mostly of simple oxides on GaN. A change of insulator within one group's values was 0.63 eV off, against 1.03 eV for predicting no change, but among the metal oxides alone it was hardly better than predicting no change. Barriers for electrons failed the same check (1.6 eV off, no better than no change), and oxynitrides, the interface's own dipole and the other properties are unchecked.", "properties": {"barrier for holes": {"bar": "missed, with an error in a change of 0.63 eV, where 0.5 was allowed and predicting no change gives 1.03", "least_change_taken_as_resolved": "0.65 eV"}}, "failed": {"barrier for electrons": "an error in a change of 1.63 eV, against a bar of 0.50 and 1.60 for predicting no change"}}, "known_limit": "Against 12 measured cases on GaN and SiC, ten of this method's conduction edges were within about 0.8 eV, as often high as low. MgO's was about 3 eV too low, and that of an oxide of Al and Ti 1.5 eV too high. So a change in the barrier for electrons between insulators was no better than predicting none.", "caveats": ["By our own rule, a cell is partly crystallised if its cations' strongest Bragg peak is over half a perfect crystal's. Glassy ones have 0.15 to 0.4 of it, and some lie between.", "The hybrid's gaps of these glasses can miss those of real films by about 2 eV either way. Silica's is 9.9 eV against a measured 8.9 (Afanas'ev and Stesmans, 2000), and MgO's barriers on GaN are 2.3 eV for holes and 0.1 for electrons, against a measured 1.2 and 2.8 (Supardan and colleagues, 2019)."], "against_photoemission": "This very pair wasn't compared. In the check's HfO₂ on GaN, the barrier for holes is 0.31 eV above the median of 2 series of measurements (whose values span 1.3 eV). Nitrogen moves the valence edge, and this design may miss by another amount.", "quench_ps": 13.8, "partly_crystallised": false, "strongest_bragg_peak_of_the_cations": 0.465, "barriers_ev": {"electrons": 1.851, "holes": 0.089}, "r2scan_gap_at_one_k_point_ev": 1.843, "largest_force_left_ev_angstrom": 0.089, "structure_from_learned_potential": {"lattice_angstrom": [[9.567, 5.524, 0.0], [-9.567, 5.524, 0.0], [0.0, 0.0, 45.08]], "sites_fractional": [["Ga", 0.0062, 0.4985, 0.6213], ["Ga", 0.17, 0.8275, 0.6253], ["Ga", 0.0088, 0.9984, 0.6222], ["Ga", 0.1709, 0.3292, 0.6237], ["Ga", 0.3333, 0.6601, 0.6224], ["Ga", 0.3395, 0.1618, 0.6251], ["Ga", 0.4992, 0.494, 0.6237], ["Ga", 0.661, 0.8277, 0.6124], ["Ga", 0.5135, 0.9974, 0.6225], ["Ga", 0.6722, 0.3372, 0.6227], ["Ga", 0.8326, 0.6792, 0.6216], ["Ga", 0.8378, 0.1709, 0.623], ["N", 0.1705, 0.6641, 0.6079], ["N", 0.3406, 0.996, 0.6102], ["N", 0.1733, 0.1657, 0.6088], ["N", 0.3342, 0.494, 0.6086], ["N", 0.4948, 0.8258, 0.6054], ["N", 0.5022, 0.3305, 0.6086], ["N", 0.6597, 0.6596, 0.6064], ["N", 0.8345, 0.9966, 0.6097], ["N", 0.6733, 0.1709, 0.6085], ["N", 0.8389, 0.5077, 0.6095], ["N", 0.0078, 0.8348, 0.6079], ["N", 0.0057, 0.3303, 0.6079], ["Ga", 0.1674, 0.6671, 0.5649], ["Ga", 0.3337, 0.9995, 0.5661], ["Ga", 0.1687, 0.1675, 0.5653], ["Ga", 0.3334, 0.4991, 0.5652], ["Ga", 0.4967, 0.8324, 0.5628], ["Ga", 0.4997, 0.3323, 0.5654], ["Ga", 0.6655, 0.6629, 0.5632], ["Ga", 0.836, 0.0022, 0.5642], ["Ga", 0.6673, 0.1676, 0.565], ["Ga", 0.8343, 0.5008, 0.5654], ["Ga", 0.0021, 0.8336, 0.5648], ["Ga", 0.0016, 0.3334, 0.5647], ["N", 0.0, 0.5, 0.5506], ["N", 0.1667, 0.8333, 0.5506], ["N", 0.0, 0.0, 0.5506], ["N", 0.1667, 0.3333, 0.5506], ["N", 0.3333, 0.6667, 0.5506], ["N", 0.3333, 0.1667, 0.5506], ["N", 0.5, 0.5, 0.5506], ["N", 0.6667, 0.8333, 0.5506], ["N", 0.5, 0.0, 0.5506], ["N", 0.6667, 0.3333, 0.5506], ["N", 0.8333, 0.6667, 0.5506], ["N", 0.8333, 0.1667, 0.5506], ["Ga", 0.0, 0.5, 0.5072], ["Ga", 0.1667, 0.8333, 0.5072], ["Ga", 0.0, 0.0, 0.5072], ["Ga", 0.1667, 0.3333, 0.5072], ["Ga", 0.3333, 0.6667, 0.5072], ["Ga", 0.3333, 0.1667, 0.5072], ["Ga", 0.5, 0.5, 0.5072], ["Ga", 0.6667, 0.8333, 0.5072], ["Ga", 0.5, 0.0, 0.5072], ["Ga", 0.6667, 0.3333, 0.5072], ["Ga", 0.8333, 0.6667, 0.5072], ["Ga", 0.8333, 0.1667, 0.5072], ["N", 0.1667, 0.6667, 0.493], ["N", 0.3333, 1.0, 0.493], ["N", 0.1667, 0.1667, 0.493], ["N", 0.3333, 0.5, 0.493], ["N", 0.5, 0.8333, 0.493], ["N", 0.5, 0.3333, 0.493], ["N", 0.6667, 0.6667, 0.493], ["N", 0.8333, 1.0, 0.493], ["N", 0.6667, 0.1667, 0.493], ["N", 0.8333, 0.5, 0.493], ["N", 0.0, 0.8333, 0.493], ["N", 1.0, 0.3333, 0.493], ["Ga", 0.1667, 0.6667, 0.4496], ["Ga", 0.3333, 1.0, 0.4496], ["Ga", 0.1667, 0.1667, 0.4496], ["Ga", 0.3333, 0.5, 0.4496], ["Ga", 0.5, 0.8333, 0.4496], ["Ga", 0.5, 0.3333, 0.4496], ["Ga", 0.6667, 0.6667, 0.4496], ["Ga", 0.8333, 1.0, 0.4496], ["Ga", 0.6667, 0.1667, 0.4496], ["Ga", 0.8333, 0.5, 0.4496], ["Ga", 0.0, 0.8333, 0.4496], ["Ga", 1.0, 0.3333, 0.4496], ["N", 0.0, 0.5, 0.4354], ["N", 0.1667, 0.8333, 0.4354], ["N", 0.0, 0.0, 0.4354], ["N", 0.1667, 0.3333, 0.4354], ["N", 0.3333, 0.6667, 0.4354], ["N", 0.3333, 0.1667, 0.4354], ["N", 0.5, 0.5, 0.4354], ["N", 0.6667, 0.8333, 0.4354], ["N", 0.5, 0.0, 0.4354], ["N", 0.6667, 0.3333, 0.4354], ["N", 0.8333, 0.6667, 0.4354], ["N", 0.8333, 0.1667, 0.4354], ["Ga", 0.0, 0.5, 0.3919], ["Ga", 0.1667, 0.8333, 0.3919], ["Ga", 0.0, 0.0, 0.3919], ["Ga", 0.1667, 0.3333, 0.3919], ["Ga", 0.3333, 0.6667, 0.3919], ["Ga", 0.3333, 0.1667, 0.3919], ["Ga", 0.5, 0.5, 0.3919], ["Ga", 0.6667, 0.8333, 0.3919], ["Ga", 0.5, 0.0, 0.3919], ["Ga", 0.6667, 0.3333, 0.3919], ["Ga", 0.8333, 0.6667, 0.3919], ["Ga", 0.8333, 0.1667, 0.3919], ["N", 0.1667, 0.6667, 0.3777], ["N", 0.3333, 1.0, 0.3777], ["N", 0.1667, 0.1667, 0.3777], ["N", 0.3333, 0.5, 0.3777], ["N", 0.5, 0.8333, 0.3777], ["N", 0.5, 0.3333, 0.3777], ["N", 0.6667, 0.6667, 0.3777], ["N", 0.8333, 1.0, 0.3777], ["N", 0.6667, 0.1667, 0.3777], ["N", 0.8333, 0.5, 0.3777], ["N", 0.0, 0.8333, 0.3777], ["N", 1.0, 0.3333, 0.3777], ["H", 0.3333, 1.0, 0.3551], ["H", 0.1667, 0.1667, 0.3551], ["H", 0.3333, 0.5, 0.3551], ["H", 0.5, 0.8333, 0.3551], ["H", 0.6667, 0.6667, 0.3551], ["H", 0.6667, 0.1667, 0.3551], ["H", 0.8333, 0.5, 0.3551], ["H", 0.0, 0.8333, 0.3551], ["H", 1.0, 0.3333, 0.3551], ["Ga", 0.9937, 0.501, 0.0012], ["Ga", 0.1602, 0.8312, 0.0023], ["Ga", 0.9905, 0.9933, 0.9987], ["Ga", 0.1669, 0.3263, 0.0014], ["Ga", 0.3281, 0.6655, 0.0018], ["Ga", 0.3302, 0.1618, 0.0085], ["Ga", 0.4945, 0.4965, 0.9951], ["Ga", 0.6573, 0.827, 0.9985], ["Ga", 0.4969, 0.9994, 0.9996], ["Ga", 0.6651, 0.3328, 0.9998], ["Ga", 0.8314, 0.6684, 0.9989], ["Ga", 0.8257, 0.1594, 1.0], ["N", 0.1614, 0.665, 0.0151], ["N", 0.3296, 0.9954, 0.016], ["N", 0.1595, 0.1566, 0.0152], ["N", 0.3306, 0.4973, 0.0137], ["N", 0.4966, 0.8328, 0.0146], ["N", 0.4965, 0.3326, 0.0133], ["N", 0.6601, 0.6611, 0.0123], ["N", 0.826, 0.9939, 0.0138], ["N", 0.664, 0.1662, 0.0143], ["N", 0.8272, 0.5003, 0.0147], ["N", 0.9947, 0.8323, 0.0148], ["N", 0.9972, 0.3298, 0.0125], ["Ga", 0.1661, 0.6661, 0.0582], ["Ga", 0.3335, 0.9977, 0.0592], ["Ga", 0.1638, 0.1649, 0.0589], ["Ga", 0.3341, 0.5, 0.0573], ["Ga", 0.5006, 0.8337, 0.0576], ["Ga", 0.5021, 0.3362, 0.0579], ["Ga", 0.6659, 0.6661, 0.0564], ["Ga", 0.8322, 0.9989, 0.0572], ["Ga", 0.6664, 0.1668, 0.0575], ["Ga", 0.8326, 0.5008, 0.0577], ["Ga", 0.9988, 0.8332, 0.0578], ["Ga", 0.9991, 0.3327, 0.0571], ["N", 0.0, 0.5, 0.0718], ["N", 0.1667, 0.8333, 0.0718], ["N", 0.0, 0.0, 0.0718], ["N", 0.1667, 0.3333, 0.0718], ["N", 0.3333, 0.6667, 0.0718], ["N", 0.3333, 0.1667, 0.0718], ["N", 0.5, 0.5, 0.0718], ["N", 0.6667, 0.8333, 0.0718], ["N", 0.5, 0.0, 0.0718], ["N", 0.6667, 0.3333, 0.0718], ["N", 0.8333, 0.6667, 0.0718], ["N", 0.8333, 0.1667, 0.0718], ["Ga", 0.0, 0.5, 0.1152], ["Ga", 0.1667, 0.8333, 0.1152], ["Ga", 0.0, 0.0, 0.1152], ["Ga", 0.1667, 0.3333, 0.1152], ["Ga", 0.3333, 0.6667, 0.1152], ["Ga", 0.3333, 0.1667, 0.1152], ["Ga", 0.5, 0.5, 0.1152], ["Ga", 0.6667, 0.8333, 0.1152], ["Ga", 0.5, 0.0, 0.1152], ["Ga", 0.6667, 0.3333, 0.1152], ["Ga", 0.8333, 0.6667, 0.1152], ["Ga", 0.8333, 0.1667, 0.1152], ["N", 0.1667, 0.6667, 0.1294], ["N", 0.3333, 1.0, 0.1294], ["N", 0.1667, 0.1667, 0.1294], ["N", 0.3333, 0.5, 0.1294], ["N", 0.5, 0.8333, 0.1294], ["N", 0.5, 0.3333, 0.1294], ["N", 0.6667, 0.6667, 0.1294], ["N", 0.8333, 1.0, 0.1294], ["N", 0.6667, 0.1667, 0.1294], ["N", 0.8333, 0.5, 0.1294], ["N", 0.0, 0.8333, 0.1294], ["N", 1.0, 0.3333, 0.1294], ["Ga", 0.1667, 0.6667, 0.1728], ["Ga", 0.3333, 1.0, 0.1728], ["Ga", 0.1667, 0.1667, 0.1728], ["Ga", 0.3333, 0.5, 0.1728], ["Ga", 0.5, 0.8333, 0.1728], ["Ga", 0.5, 0.3333, 0.1728], ["Ga", 0.6667, 0.6667, 0.1728], ["Ga", 0.8333, 1.0, 0.1728], ["Ga", 0.6667, 0.1667, 0.1728], ["Ga", 0.8333, 0.5, 0.1728], ["Ga", 0.0, 0.8333, 0.1728], ["Ga", 1.0, 0.3333, 0.1728], ["N", 0.0, 0.5, 0.187], ["N", 0.1667, 0.8333, 0.187], ["N", 0.0, 0.0, 0.187], ["N", 0.1667, 0.3333, 0.187], ["N", 0.3333, 0.6667, 0.187], ["N", 0.3333, 0.1667, 0.187], ["N", 0.5, 0.5, 0.187], ["N", 0.6667, 0.8333, 0.187], ["N", 0.5, 0.0, 0.187], ["N", 0.6667, 0.3333, 0.187], ["N", 0.8333, 0.6667, 0.187], ["N", 0.8333, 0.1667, 0.187], ["Ga", 0.0, 0.5, 0.2305], ["Ga", 0.1667, 0.8333, 0.2305], ["Ga", 0.0, 0.0, 0.2305], ["Ga", 0.1667, 0.3333, 0.2305], ["Ga", 0.3333, 0.6667, 0.2305], ["Ga", 0.3333, 0.1667, 0.2305], ["Ga", 0.5, 0.5, 0.2305], ["Ga", 0.6667, 0.8333, 0.2305], ["Ga", 0.5, 0.0, 0.2305], ["Ga", 0.6667, 0.3333, 0.2305], ["Ga", 0.8333, 0.6667, 0.2305], ["Ga", 0.8333, 0.1667, 0.2305], ["N", 0.1667, 0.6667, 0.2447], ["N", 0.3333, 1.0, 0.2447], ["N", 0.1667, 0.1667, 0.2447], ["N", 0.3333, 0.5, 0.2447], ["N", 0.5, 0.8333, 0.2447], ["N", 0.5, 0.3333, 0.2447], ["N", 0.6667, 0.6667, 0.2447], ["N", 0.8333, 1.0, 0.2447], ["N", 0.6667, 0.1667, 0.2447], ["N", 0.8333, 0.5, 0.2447], ["N", 0.0, 0.8333, 0.2447], ["N", 1.0, 0.3333, 0.2447], ["H", 0.3333, 1.0, 0.2673], ["H", 0.1667, 0.1667, 0.2673], ["H", 0.3333, 0.5, 0.2673], ["H", 0.5, 0.8333, 0.2673], ["H", 0.6667, 0.6667, 0.2673], ["H", 0.6667, 0.1667, 0.2673], ["H", 0.8333, 0.5, 0.2673], ["H", 0.0, 0.8333, 0.2673], ["H", 1.0, 0.3333, 0.2673], ["Hf", 0.5427, 0.8452, 0.8728], ["O", 0.0695, 0.1516, 0.7862], ["O", 0.5988, 0.5685, 0.7704], ["O", 0.6137, 0.9801, 0.7205], ["O", 0.9364, 0.4022, 0.7814], ["Hf", 0.3614, 0.8098, 0.8078], ["Hf", 0.329, 0.851, 0.9373], ["N", 0.4668, 0.4832, 0.9536], ["O", 0.993, 0.4485, 0.8429], ["O", 0.5224, 0.9766, 0.8411], ["O", 0.1508, 0.0761, 0.9102], ["O", 0.8817, 0.8518, 0.7809], ["La", 0.1409, 0.6705, 0.8704], ["O", 0.9947, 0.6707, 0.9107], ["O", 0.276, 0.8444, 0.7384], ["O", 0.2488, 0.6197, 0.7886], ["La", 0.7819, 0.9489, 0.6805], ["O", 0.8964, 0.3792, 0.7189], ["O", 0.9506, 0.1485, 0.9071], ["O", 0.2892, 0.3548, 0.8208], ["O", 0.4092, 0.1774, 0.8397], ["O", 0.9981, 0.181, 0.8447], ["O", 0.4898, 0.4778, 0.6652], ["La", 0.473, 0.5775, 0.8136], ["O", 0.8978, 0.8632, 0.8428], ["Hf", 0.1705, 0.1475, 0.6892], ["O", 0.8662, 0.1743, 0.6635], ["O", 0.8797, 0.8618, 0.9033], ["O", 0.9575, 0.9656, 0.958], ["O", 0.3631, 0.2203, 0.777], ["O", 0.8125, 0.7234, 0.66], ["Hf", 0.0345, 0.8594, 0.9301], ["Hf", 0.5266, 0.3702, 0.7544], ["Hf", 0.36, 0.5211, 0.6938], ["O", 0.3674, 0.7042, 0.8439], ["Hf", 0.7424, 0.6967, 0.8686], ["O", 0.1591, 0.9668, 0.7871], ["La", 0.0291, 0.3535, 0.9362], ["O", 0.8286, 0.3419, 0.9124], ["O", 0.9058, 0.6392, 0.8457], ["Hf", 0.7979, 0.9748, 0.9315], ["N", 0.3422, 0.1633, 0.6675], ["Hf", 0.8483, 0.4651, 0.8163], ["O", 0.4358, 0.0088, 0.7861], ["O", 0.157, 0.0453, 0.7281], ["Hf", 0.3096, 0.0894, 0.883], ["O", 0.2699, 0.4691, 0.9151], ["O", 0.6369, 0.8169, 0.9567], ["Hf", 0.9803, 0.0259, 0.752], ["Hf", 0.3078, 0.025, 0.7539], ["Hf", 0.5106, 0.3207, 0.6881], ["N", 0.4798, 0.0148, 0.9589], ["Hf", 0.4582, 0.6533, 0.9313], ["O", 0.4778, 0.691, 0.718], ["Hf", 0.8073, 0.6711, 0.7532], ["O", 0.6466, 0.3249, 0.7834], ["N", 0.9114, 0.632, 0.786], ["O", 0.1854, 0.7988, 0.8267], ["O", 0.4873, 0.1903, 0.728], ["Hf", 0.0063, 0.3365, 0.6905], ["O", 0.9612, 0.694, 0.727], ["Hf", 0.6176, 0.8392, 0.7451], ["La", 0.0893, 0.363, 0.8085], ["Hf", 0.8291, 0.5162, 0.9333], ["O", 0.569, 0.9616, 0.6587], ["Hf", 0.9884, 0.0396, 0.8739], ["O", 0.1525, 0.0395, 0.8508], ["O", 0.3281, 0.6872, 0.9609], ["O", 0.601, 0.5201, 0.8467], ["O", 0.6028, 0.7172, 0.8979], ["O", 0.5413, 0.8125, 0.7869], ["La", 0.7439, 0.2097, 0.7517], ["O", 0.8018, 0.0323, 0.7615], ["N", 0.3843, 0.7631, 0.9041], ["O", 0.6559, 0.0145, 0.91], ["O", 0.6262, 0.7581, 0.842], ["N", 0.5152, 0.1712, 0.8988], ["O", 0.7079, 0.5252, 0.8991], ["O", 0.3735, 0.3018, 0.8891], ["La", 0.0867, 0.5959, 0.7499], ["O", 0.6803, 0.4804, 0.7232], ["La", 0.7775, 0.9666, 0.8138], ["O", 0.181, 0.327, 0.6674], ["Hf", 0.3136, 0.3308, 0.9301], ["O", 0.1806, 0.4823, 0.7141], ["O", 0.7706, 0.9832, 0.8668], ["Hf", 0.2371, 0.1595, 0.813], ["O", 0.3837, 0.3644, 0.7172], ["O", 0.789, 0.8319, 0.7276], ["O", 0.9775, 0.502, 0.9607], ["O", 0.9926, 0.1487, 0.7138], ["O", 0.0177, 0.0158, 0.6634], ["Hf", 0.5656, 0.1585, 0.8175], ["Hf", 0.6287, 0.1633, 0.9325], ["O", 0.1681, 0.7981, 0.665], ["La", 0.8831, 0.5852, 0.6834], ["O", 0.7479, 0.1608, 0.8084], ["Hf", 0.0029, 0.8002, 0.8134], ["O", 0.8141, 0.1398, 0.9584], ["O", 0.6767, 0.3595, 0.6636], ["O", 0.8595, 0.6828, 0.9579], ["O", 0.3537, 0.6522, 0.6628], ["N", 0.6962, 0.3234, 0.8452], ["O", 0.0047, 0.4744, 0.6619], ["Hf", 0.5772, 0.361, 0.8737], ["O", 0.1629, 0.2776, 0.9617], ["La", 0.8136, 0.2148, 0.8684], ["La", 0.3754, 0.8573, 0.6898], ["O", 0.1644, 0.8494, 0.9613], ["O", 0.6751, 0.3425, 0.9586], ["O", 0.225, 0.8957, 0.9031]]}, "structure_after_r2scan": {"lattice_angstrom": [[9.567, 5.524, 0.0], [-9.567, 5.524, 0.0], [0.0, 0.0, 45.08]], "sites_fractional": [["Ga", 0.0065, 0.5011, 0.6214], ["Ga", 0.1738, 0.8315, 0.6252], ["Ga", 0.0081, 0.9992, 0.6222], ["Ga", 0.1721, 0.332, 0.6238], ["Ga", 0.3338, 0.662, 0.6222], ["Ga", 0.3403, 0.1647, 0.6254], ["Ga", 0.5003, 0.4969, 0.6238], ["Ga", 0.6604, 0.8302, 0.6141], ["Ga", 0.5155, 0.9986, 0.6223], ["Ga", 0.6719, 0.3389, 0.623], ["Ga", 0.8333, 0.6801, 0.6217], ["Ga", 0.8395, 0.1742, 0.623], ["N", 0.1711, 0.6661, 0.6078], ["N", 0.3439, 0.0002, 0.6101], ["N", 0.173, 0.1672, 0.6089], ["N", 0.335, 0.496, 0.6085], ["N", 0.4946, 0.827, 0.6051], ["N", 0.5029, 0.3332, 0.6087], ["N", 0.6608, 0.663, 0.6066], ["N", 0.8348, 0.999, 0.6096], ["N", 0.6744, 0.1733, 0.6085], ["N", 0.8387, 0.5085, 0.6094], ["N", 0.0093, 0.8365, 0.608], ["N", 0.0073, 0.3336, 0.6079], ["Ga", 0.1674, 0.6673, 0.5651], ["Ga", 0.3343, 0.0001, 0.5663], ["Ga", 0.1688, 0.1679, 0.5656], ["Ga", 0.3335, 0.4993, 0.5653], ["Ga", 0.4969, 0.8323, 0.5629], ["Ga", 0.4997, 0.3327, 0.5656], ["Ga", 0.6653, 0.6637, 0.5636], ["Ga", 0.8356, 0.002, 0.5646], ["Ga", 0.6674, 0.168, 0.5651], ["Ga", 0.834, 0.501, 0.5656], ["Ga", 0.0023, 0.8339, 0.5651], ["Ga", 0.002, 0.3339, 0.5649], ["N", 0.0, 0.5, 0.5506], ["N", 0.1667, 0.8333, 0.5506], ["N", 0.0, 0.0, 0.5506], ["N", 0.1667, 0.3333, 0.5506], ["N", 0.3333, 0.6667, 0.5506], ["N", 0.3333, 0.1667, 0.5506], ["N", 0.5, 0.5, 0.5506], ["N", 0.6667, 0.8333, 0.5506], ["N", 0.5, 0.0, 0.5506], ["N", 0.6667, 0.3333, 0.5506], ["N", 0.8333, 0.6667, 0.5506], ["N", 0.8333, 0.1667, 0.5506], ["Ga", 0.0, 0.5, 0.5072], ["Ga", 0.1667, 0.8333, 0.5072], ["Ga", 0.0, 0.0, 0.5072], ["Ga", 0.1667, 0.3333, 0.5072], ["Ga", 0.3333, 0.6667, 0.5072], ["Ga", 0.3333, 0.1667, 0.5072], ["Ga", 0.5, 0.5, 0.5072], ["Ga", 0.6667, 0.8333, 0.5072], ["Ga", 0.5, 0.0, 0.5072], ["Ga", 0.6667, 0.3333, 0.5072], ["Ga", 0.8333, 0.6667, 0.5072], ["Ga", 0.8333, 0.1667, 0.5072], ["N", 0.1667, 0.6667, 0.493], ["N", 0.3333, 1.0, 0.493], ["N", 0.1667, 0.1667, 0.493], ["N", 0.3333, 0.5, 0.493], ["N", 0.5, 0.8333, 0.493], ["N", 0.5, 0.3333, 0.493], ["N", 0.6667, 0.6667, 0.493], ["N", 0.8333, 1.0, 0.493], ["N", 0.6667, 0.1667, 0.493], ["N", 0.8333, 0.5, 0.493], ["N", 0.0, 0.8333, 0.493], ["N", 1.0, 0.3333, 0.493], ["Ga", 0.1667, 0.6667, 0.4496], ["Ga", 0.3333, 1.0, 0.4496], ["Ga", 0.1667, 0.1667, 0.4496], ["Ga", 0.3333, 0.5, 0.4496], ["Ga", 0.5, 0.8333, 0.4496], ["Ga", 0.5, 0.3333, 0.4496], ["Ga", 0.6667, 0.6667, 0.4496], ["Ga", 0.8333, 1.0, 0.4496], ["Ga", 0.6667, 0.1667, 0.4496], ["Ga", 0.8333, 0.5, 0.4496], ["Ga", 0.0, 0.8333, 0.4496], ["Ga", 1.0, 0.3333, 0.4496], ["N", 0.0, 0.5, 0.4354], ["N", 0.1667, 0.8333, 0.4354], ["N", 0.0, 0.0, 0.4354], ["N", 0.1667, 0.3333, 0.4354], ["N", 0.3333, 0.6667, 0.4354], ["N", 0.3333, 0.1667, 0.4354], ["N", 0.5, 0.5, 0.4354], ["N", 0.6667, 0.8333, 0.4354], ["N", 0.5, 0.0, 0.4354], ["N", 0.6667, 0.3333, 0.4354], ["N", 0.8333, 0.6667, 0.4354], ["N", 0.8333, 0.1667, 0.4354], ["Ga", 0.0, 0.5, 0.3919], ["Ga", 0.1667, 0.8333, 0.3919], ["Ga", 0.0, 0.0, 0.3919], ["Ga", 0.1667, 0.3333, 0.3919], ["Ga", 0.3333, 0.6667, 0.3919], ["Ga", 0.3333, 0.1667, 0.3919], ["Ga", 0.5, 0.5, 0.3919], ["Ga", 0.6667, 0.8333, 0.3919], ["Ga", 0.5, 0.0, 0.3919], ["Ga", 0.6667, 0.3333, 0.3919], ["Ga", 0.8333, 0.6667, 0.3919], ["Ga", 0.8333, 0.1667, 0.3919], ["N", 0.1667, 0.6667, 0.3777], ["N", 0.3333, 1.0, 0.3777], ["N", 0.1667, 0.1667, 0.3777], ["N", 0.3333, 0.5, 0.3777], ["N", 0.5, 0.8333, 0.3777], ["N", 0.5, 0.3333, 0.3777], ["N", 0.6667, 0.6667, 0.3777], ["N", 0.8333, 1.0, 0.3777], ["N", 0.6667, 0.1667, 0.3777], ["N", 0.8333, 0.5, 0.3777], ["N", 0.0, 0.8333, 0.3777], ["N", 1.0, 0.3333, 0.3777], ["H", 0.3333, 1.0, 0.3551], ["H", 0.1667, 0.1667, 0.3551], ["H", 0.3333, 0.5, 0.3551], ["H", 0.5, 0.8333, 0.3551], ["H", 0.6667, 0.6667, 0.3551], ["H", 0.6667, 0.1667, 0.3551], ["H", 0.8333, 0.5, 0.3551], ["H", 0.0, 0.8333, 0.3551], ["H", 1.0, 0.3333, 0.3551], ["Ga", 0.9949, 0.5045, 0.0009], ["Ga", 0.161, 0.8345, 0.0022], ["Ga", 0.991, 0.996, 0.9981], ["Ga", 0.1685, 0.3297, 0.0013], ["Ga", 0.33, 0.67, 0.0015], ["Ga", 0.3313, 0.1641, 0.0076], ["Ga", 0.4956, 0.5006, 0.9946], ["Ga", 0.6591, 0.8311, 0.9985], ["Ga", 0.4987, 0.0033, 0.9992], ["Ga", 0.6666, 0.3368, 0.9996], ["Ga", 0.8322, 0.6714, 0.9988], ["Ga", 0.8268, 0.1619, 0.9994], ["N", 0.1628, 0.6684, 0.0151], ["N", 0.3308, 0.9981, 0.016], ["N", 0.1607, 0.1593, 0.015], ["N", 0.3317, 0.5013, 0.0137], ["N", 0.4983, 0.8366, 0.0146], ["N", 0.4974, 0.3356, 0.0132], ["N", 0.6613, 0.6648, 0.0124], ["N", 0.8274, 0.997, 0.0138], ["N", 0.6658, 0.17, 0.0142], ["N", 0.8289, 0.5037, 0.0148], ["N", 0.9957, 0.8354, 0.0148], ["N", 0.9982, 0.3327, 0.0126], ["Ga", 0.1663, 0.6666, 0.058], ["Ga", 0.3336, 0.9983, 0.0589], ["Ga", 0.1638, 0.1648, 0.0585], ["Ga", 0.3343, 0.5007, 0.057], ["Ga", 0.5008, 0.8343, 0.0574], ["Ga", 0.502, 0.3364, 0.0575], ["Ga", 0.6658, 0.6663, 0.0561], ["Ga", 0.8321, 0.9991, 0.057], ["Ga", 0.6667, 0.1671, 0.0572], ["Ga", 0.8328, 0.5011, 0.0575], ["Ga", 0.9986, 0.8335, 0.0576], ["Ga", 0.9992, 0.3331, 0.0568], ["N", 0.0, 0.5, 0.0718], ["N", 0.1667, 0.8333, 0.0718], ["N", 0.0, 0.0, 0.0718], ["N", 0.1667, 0.3333, 0.0718], ["N", 0.3333, 0.6667, 0.0718], ["N", 0.3333, 0.1667, 0.0718], ["N", 0.5, 0.5, 0.0718], ["N", 0.6667, 0.8333, 0.0718], ["N", 0.5, 0.0, 0.0718], ["N", 0.6667, 0.3333, 0.0718], ["N", 0.8333, 0.6667, 0.0718], ["N", 0.8333, 0.1667, 0.0718], ["Ga", 0.0, 0.5, 0.1152], ["Ga", 0.1667, 0.8333, 0.1152], ["Ga", 0.0, 0.0, 0.1152], ["Ga", 0.1667, 0.3333, 0.1152], ["Ga", 0.3333, 0.6667, 0.1152], ["Ga", 0.3333, 0.1667, 0.1152], ["Ga", 0.5, 0.5, 0.1152], ["Ga", 0.6667, 0.8333, 0.1152], ["Ga", 0.5, 0.0, 0.1152], ["Ga", 0.6667, 0.3333, 0.1152], ["Ga", 0.8333, 0.6667, 0.1152], ["Ga", 0.8333, 0.1667, 0.1152], ["N", 0.1667, 0.6667, 0.1294], ["N", 0.3333, 1.0, 0.1294], ["N", 0.1667, 0.1667, 0.1294], ["N", 0.3333, 0.5, 0.1294], ["N", 0.5, 0.8333, 0.1294], ["N", 0.5, 0.3333, 0.1294], ["N", 0.6667, 0.6667, 0.1294], ["N", 0.8333, 1.0, 0.1294], ["N", 0.6667, 0.1667, 0.1294], ["N", 0.8333, 0.5, 0.1294], ["N", 0.0, 0.8333, 0.1294], ["N", 1.0, 0.3333, 0.1294], ["Ga", 0.1667, 0.6667, 0.1728], ["Ga", 0.3333, 1.0, 0.1728], ["Ga", 0.1667, 0.1667, 0.1728], ["Ga", 0.3333, 0.5, 0.1728], ["Ga", 0.5, 0.8333, 0.1728], ["Ga", 0.5, 0.3333, 0.1728], ["Ga", 0.6667, 0.6667, 0.1728], ["Ga", 0.8333, 1.0, 0.1728], ["Ga", 0.6667, 0.1667, 0.1728], ["Ga", 0.8333, 0.5, 0.1728], ["Ga", 0.0, 0.8333, 0.1728], ["Ga", 1.0, 0.3333, 0.1728], ["N", 0.0, 0.5, 0.187], ["N", 0.1667, 0.8333, 0.187], ["N", 0.0, 0.0, 0.187], ["N", 0.1667, 0.3333, 0.187], ["N", 0.3333, 0.6667, 0.187], ["N", 0.3333, 0.1667, 0.187], ["N", 0.5, 0.5, 0.187], ["N", 0.6667, 0.8333, 0.187], ["N", 0.5, 0.0, 0.187], ["N", 0.6667, 0.3333, 0.187], ["N", 0.8333, 0.6667, 0.187], ["N", 0.8333, 0.1667, 0.187], ["Ga", 0.0, 0.5, 0.2305], ["Ga", 0.1667, 0.8333, 0.2305], ["Ga", 0.0, 0.0, 0.2305], ["Ga", 0.1667, 0.3333, 0.2305], ["Ga", 0.3333, 0.6667, 0.2305], ["Ga", 0.3333, 0.1667, 0.2305], ["Ga", 0.5, 0.5, 0.2305], ["Ga", 0.6667, 0.8333, 0.2305], ["Ga", 0.5, 0.0, 0.2305], ["Ga", 0.6667, 0.3333, 0.2305], ["Ga", 0.8333, 0.6667, 0.2305], ["Ga", 0.8333, 0.1667, 0.2305], ["N", 0.1667, 0.6667, 0.2447], ["N", 0.3333, 1.0, 0.2447], ["N", 0.1667, 0.1667, 0.2447], ["N", 0.3333, 0.5, 0.2447], ["N", 0.5, 0.8333, 0.2447], ["N", 0.5, 0.3333, 0.2447], ["N", 0.6667, 0.6667, 0.2447], ["N", 0.8333, 1.0, 0.2447], ["N", 0.6667, 0.1667, 0.2447], ["N", 0.8333, 0.5, 0.2447], ["N", 0.0, 0.8333, 0.2447], ["N", 1.0, 0.3333, 0.2447], ["H", 0.3333, 1.0, 0.2673], ["H", 0.1667, 0.1667, 0.2673], ["H", 0.3333, 0.5, 0.2673], ["H", 0.5, 0.8333, 0.2673], ["H", 0.6667, 0.6667, 0.2673], ["H", 0.6667, 0.1667, 0.2673], ["H", 0.8333, 0.5, 0.2673], ["H", 0.0, 0.8333, 0.2673], ["H", 1.0, 0.3333, 0.2673], ["Hf", 0.5495, 0.8608, 0.8729], ["O", 0.0789, 0.1717, 0.786], ["O", 0.6076, 0.5881, 0.7701], ["O", 0.6192, 0.9935, 0.7203], ["O", 0.9442, 0.4212, 0.7813], ["Hf", 0.3684, 0.8277, 0.8082], ["Hf", 0.331, 0.8606, 0.9371], ["N", 0.4683, 0.4903, 0.9533], ["O", 0.9981, 0.4663, 0.8433], ["O", 0.5345, 0.9958, 0.8413], ["O", 0.1613, 0.0924, 0.9112], ["O", 0.8943, 0.872, 0.7808], ["La", 0.1491, 0.685, 0.8704], ["O", 0.0022, 0.6816, 0.9113], ["O", 0.2842, 0.8627, 0.7379], ["O", 0.2577, 0.6387, 0.7889], ["La", 0.7842, 0.9631, 0.6813], ["O", 0.9052, 0.3939, 0.7187], ["O", 0.9531, 0.1554, 0.9076], ["O", 0.2959, 0.3734, 0.8208], ["O", 0.4171, 0.1944, 0.8396], ["O", 0.0019, 0.1959, 0.8448], ["O", 0.4929, 0.4842, 0.6651], ["La", 0.4793, 0.5961, 0.8133], ["O", 0.9053, 0.8822, 0.8424], ["Hf", 0.1677, 0.1514, 0.6885], ["O", 0.8717, 0.1865, 0.6632], ["O", 0.8901, 0.8736, 0.9023], ["O", 0.9573, 0.9703, 0.9577], ["O", 0.3748, 0.2394, 0.7772], ["O", 0.8135, 0.7225, 0.6598], ["Hf", 0.0414, 0.8726, 0.9298], ["Hf", 0.5368, 0.3906, 0.7547], ["Hf", 0.3692, 0.5331, 0.6942], ["O", 0.3758, 0.7228, 0.8441], ["Hf", 0.7523, 0.7131, 0.8681], ["O", 0.1701, 0.9863, 0.7873], ["La", 0.0277, 0.3563, 0.9365], ["O", 0.8314, 0.3515, 0.9127], ["O", 0.9101, 0.6577, 0.8456], ["Hf", 0.7942, 0.975, 0.9297], ["N", 0.3422, 0.171, 0.6677], ["Hf", 0.8542, 0.483, 0.8164], ["O", 0.4439, 0.0252, 0.7858], ["O", 0.1628, 0.0621, 0.7284], ["Hf", 0.3161, 0.1042, 0.8828], ["O", 0.2707, 0.4775, 0.9151], ["O", 0.6381, 0.8245, 0.9572], ["Hf", 0.9885, 0.0446, 0.7523], ["Hf", 0.3164, 0.0427, 0.7537], ["Hf", 0.5099, 0.325, 0.6886], ["N", 0.4816, 0.025, 0.9588], ["Hf", 0.461, 0.6627, 0.9311], ["O", 0.4862, 0.7073, 0.7173], ["Hf", 0.8182, 0.6896, 0.7533], ["O", 0.6553, 0.3435, 0.7839], ["N", 0.9228, 0.6519, 0.786], ["O", 0.1943, 0.8179, 0.8273], ["O", 0.4947, 0.2051, 0.7284], ["Hf", 0.0142, 0.3488, 0.6907], ["O", 0.9689, 0.7107, 0.7266], ["Hf", 0.6253, 0.8552, 0.7454], ["La", 0.0938, 0.379, 0.809], ["Hf", 0.8334, 0.5272, 0.9327], ["O", 0.5801, 0.9605, 0.6573], ["Hf", 0.9953, 0.0557, 0.8733], ["O", 0.1598, 0.0577, 0.8505], ["O", 0.3331, 0.6984, 0.961], ["O", 0.6073, 0.5362, 0.8464], ["O", 0.6178, 0.7438, 0.8998], ["O", 0.5486, 0.8291, 0.7869], ["La", 0.7499, 0.2278, 0.752], ["O", 0.8073, 0.0479, 0.7614], ["N", 0.3888, 0.7737, 0.9042], ["O", 0.6574, 0.0256, 0.9097], ["O", 0.6328, 0.7728, 0.8428], ["N", 0.5198, 0.1857, 0.8988], ["O", 0.7153, 0.5416, 0.8988], ["O", 0.378, 0.3151, 0.8884], ["La", 0.094, 0.6126, 0.7501], ["O", 0.6928, 0.4936, 0.7241], ["La", 0.7821, 0.9831, 0.8138], ["O", 0.184, 0.3332, 0.667], ["Hf", 0.3137, 0.3382, 0.9294], ["O", 0.189, 0.4964, 0.7135], ["O", 0.7777, 0.9963, 0.8676], ["Hf", 0.2478, 0.1794, 0.8128], ["O", 0.3969, 0.3834, 0.7182], ["O", 0.7958, 0.8486, 0.7279], ["O", 0.9822, 0.5106, 0.9607], ["O", 0.9975, 0.163, 0.7133], ["O", 0.0168, 0.0188, 0.6632], ["Hf", 0.5728, 0.1754, 0.8174], ["Hf", 0.631, 0.1743, 0.9322], ["O", 0.1863, 0.8142, 0.6646], ["La", 0.8791, 0.5845, 0.6847], ["O", 0.7565, 0.18, 0.808], ["Hf", 0.0128, 0.821, 0.8135], ["O", 0.8144, 0.1431, 0.9582], ["O", 0.6732, 0.359, 0.6638], ["O", 0.8593, 0.688, 0.9583], ["O", 0.3585, 0.6573, 0.6623], ["N", 0.7026, 0.3394, 0.8454], ["O", 0.0082, 0.4844, 0.6618], ["Hf", 0.5819, 0.3775, 0.8733], ["O", 0.1663, 0.2844, 0.9618], ["La", 0.8174, 0.2284, 0.8684], ["La", 0.3836, 0.8602, 0.6906], ["O", 0.1669, 0.8591, 0.9616], ["O", 0.6801, 0.3522, 0.9589], ["O", 0.2299, 0.9092, 0.903]]}, "definitions": "The barrier for holes is the channel's valence edge less the insulator's, and that for electrons is the insulator's conduction edge less the channel's. By our own rule, the glass's valence edge passes over one filled level for every 20 anions, which in oxides usually puts it 0.2 to 0.7 eV under the highest, and with nitrogen can put it further. Its conduction edge passes over up to as many empty levels that are spread over fewer than ten atoms.", "run_times": ["r²SCAN and HSE06 on the channel's crystal (4 atoms): 11 s on 16 vCPUs (Intel Xeon).", "melt, quench and vibrations of the glass with PET-MAD, 6 runs (94 atoms): 1,290 to 2,328 s each on 4 vCPUs (AMD EPYC, Intel Xeon).", "r²SCAN relaxation of the glass in the DFT code, 6 runs (94 atoms): 141 to 1,200 s each on 16 vCPUs (AMD EPYC, Intel Xeon).", "levels of the glass in the DFT code, once with HSE06 and twice with dielectric-dependent PBE0, 6 runs (94 atoms): 397 to 1,052 s each on 16 vCPUs (AMD EPYC, Intel Xeon).", "melt and quench of the insulator on the channel with PET-MAD, 10 runs (279 atoms): 992 to 2,519 s each on 16 vCPUs (AMD EPYC, Intel Xeon).", "r²SCAN relaxation of the stack in the DFT code, 10 runs (369 atoms): 475 to 1,015 s each on 16 vCPUs (AMD EPYC, Intel Xeon)."]}